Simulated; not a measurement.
{"material": "amorphous Ga₀.₉Er₀.₁O₁.₀₉N₀.₂₇ on GaN", "family": "amorphous insulators on GaN and silicon carbide", "design": {"channel": "GaN", "host": "Ga", "guest": "Er", "share": 0.1, "nitrogen": 0.2}, "what": "one cell of amorphous Ga₀.₉Er₀.₁O₁.₀₉N₀.₂₇", "formula": "Er5Ga47N14O57", "method": "Quenched from the melt with the learned potential PET-MAD, which also gave the vibrations, and relaxed with its cell in r²SCAN (our DFT code). The gap with vibrations is from one snapshot, so its difference from the gap at rest is noisy. A gap is at Γ. It passes over one filled level for every 20 anions, and up to as many empty ones that are spread over fewer than ten atoms. The optical permittivity is from r²SCAN in VASP.", "check_against_measurements": {"summary": "Barriers for holes were compared with 18 photoemission values from three groups, mostly of simple oxides on GaN. A change of insulator within one group's values was 0.63 eV off, against 1.03 eV for predicting no change, but among the metal oxides alone it was hardly better than predicting no change. Barriers for electrons failed the same check (1.6 eV off, no better than no change), and oxynitrides, the interface's own dipole and the other properties are unchecked.", "properties": {"barrier for holes": {"bar": "missed, with an error in a change of 0.63 eV, where 0.5 was allowed and predicting no change gives 1.03", "least_change_taken_as_resolved": "0.65 eV"}}, "failed": {"barrier for electrons": "an error in a change of 1.63 eV, against a bar of 0.50 and 1.60 for predicting no change"}}, "known_limit": "Against 12 measured cases on GaN and SiC, ten of this method's conduction edges were within about 0.8 eV, as often high as low. MgO's was about 3 eV too low, and that of an oxide of Al and Ti 1.5 eV too high. So a change in the barrier for electrons between insulators was no better than predicting none. Where our DFT code holds a lanthanide's 4f shell in the core, it uses pslibrary's PAW files with an added f projector. That projector was set by agreement with VASP, so a repeat in VASP isn't wholly independent.", "caveats": ["The learned potential treated Er as Y. DFT has Er with its 4f shell in the core, so the edges leave out any 4f levels.", "By our own rule, a cell is partly crystallised if its cations' strongest Bragg peak is over half a perfect crystal's. Glassy ones have 0.15 to 0.4 of it, and some lie between.", "The hybrid's gaps of these glasses can miss those of real films by about 2 eV either way. Silica's is 9.9 eV against a measured 8.9 (Afanas'ev and Stesmans, 2000), and MgO's barriers on GaN are 2.3 eV for holes and 0.1 for electrons, against a measured 1.2 and 2.8 (Supardan and colleagues, 2019)."], "quench_ps": 14.7, "partly_crystallised": false, "density_g_cm3": 5.279, "optical_permittivity_zz": 3.701, "gap_ev": {"r2scan": 2.235, "hse06": 3.195, "dielectric_dependent_pbe0": 4.1, "dielectric_dependent_pbe0_with_vibrations": 3.946}, "cations": {"Er": {"anions_around": 6.2, "median_bond_angstrom": 2.253}, "Ga": {"anions_around": 4.149, "median_bond_angstrom": 1.885}}, "largest_force_left_ev_angstrom": 0.047, "structure_from_learned_potential": {"lattice_angstrom": [[11.801, 0.0, 0.0], [0.0, 11.801, 0.0], [0.0, 0.0, 11.801]], "sites_fractional": [["O", 0.6857, 0.8771, 0.8298], ["Ga", 0.8615, 0.739, 0.4172], ["O", 0.278, 0.0598, 0.7418], ["Ga", 0.4912, 0.2291, 0.6095], ["Ga", 0.539, 0.7434, 0.6283], ["Ga", 0.4146, 0.5143, 0.5779], ["Ga", 0.9653, 0.6503, 0.9179], ["O", 0.8062, 0.7967, 0.1314], ["N", 0.963, 0.3966, 0.217], ["O", 0.1155, 0.2508, 0.8752], ["Ga", 0.1876, 0.2268, 0.0158], ["Ga", 0.2768, 0.1865, 0.2514], ["Ga", 0.2694, 0.6426, 0.3196], ["Ga", 0.8245, 0.1238, 0.3639], ["O", 0.9067, 0.2178, 0.7462], ["O", 0.4586, 0.9492, 0.9192], ["Ga", 0.6266, 0.2312, 0.7966], ["O", 0.4983, 0.0743, 0.5956], ["Ga", 0.5015, 0.5543, 0.319], ["O", 0.3785, 0.2977, 0.1801], ["O", 0.1891, 0.7062, 0.4413], ["Ga", 0.0122, 0.0737, 0.1645], ["Ga", 0.745, 0.6604, 0.0703], ["Ga", 0.1486, 0.5888, 0.0636], ["Ga", 0.9394, 0.9785, 0.5832], ["Ga", 0.3279, 0.4434, 0.1413], ["Ga", 0.9562, 0.5633, 0.2123], ["Ga", 0.7401, 0.1403, 0.1088], ["O", 0.0254, 0.0259, 0.881], ["O", 0.4189, 0.8226, 0.5601], ["O", 0.6284, 0.4815, 0.3633], ["O", 0.0646, 0.065, 0.6353], ["Ga", 0.3654, 0.8289, 0.9665], ["O", 0.8184, 0.7064, 0.9294], ["O", 0.5604, 0.1238, 0.0995], ["N", 0.0035, 0.6489, 0.0777], ["O", 0.8931, 0.4318, 0.6794], ["Ga", 0.3074, 0.3793, 0.4145], ["O", 0.5485, 0.7084, 0.3167], ["O", 0.6095, 0.7314, 0.003], ["N", 0.3103, 0.615, 0.654], ["O", 0.568, 0.9014, 0.172], ["Ga", 0.284, 0.744, 0.5626], ["Ga", 0.6695, 0.7211, 0.8521], ["Ga", 0.4515, 0.2227, 0.061], ["Ga", 0.0761, 0.8057, 0.3905], ["O", 0.7552, 0.8361, 0.3499], ["Ga", 0.9653, 0.79, 0.16], ["O", 0.5444, 0.6116, 0.5435], ["O", 0.6523, 0.5344, 0.0103], ["O", 0.5081, 0.3347, 0.9682], ["O", 0.1799, 0.8366, 0.6398], ["O", 0.6565, 0.2048, 0.6396], ["O", 0.2794, 0.9922, 0.4855], ["Ga", 0.5316, 0.0432, 0.2425], ["O", 0.3314, 0.7969, 0.2954], ["Ga", 0.1001, 0.9221, 0.9736], ["Ga", 0.9056, 0.3224, 0.0767], ["Ga", 0.7295, 0.912, 0.1984], ["O", 0.1289, 0.5614, 0.9076], ["O", 0.279, 0.4038, 0.7805], ["O", 0.4043, 0.7335, 0.0811], ["N", 0.7388, 0.3044, 0.1019], ["O", 0.4703, 0.5213, 0.1655], ["O", 0.973, 0.6368, 0.7565], ["Er", 0.7615, 0.3987, 0.2661], ["O", 0.2523, 0.9412, 0.9765], ["O", 0.2265, 0.3844, 0.0258], ["O", 0.7379, 0.9952, 0.0289], ["N", 0.7094, 0.361, 0.8369], ["O", 0.7967, 0.2762, 0.3994], ["O", 0.6811, 0.4213, 0.5899], ["Ga", 0.4188, 0.3876, 0.8407], ["O", 0.9065, 0.1627, 0.0779], ["N", 0.8195, 0.6197, 0.51], ["O", 0.4737, 0.2546, 0.7635], ["Ga", 0.393, 0.6254, 0.7953], ["Ga", 0.6495, 0.4728, 0.7341], ["O", 0.4111, 0.5397, 0.9276], ["O", 0.6436, 0.8402, 0.5676], ["Er", 0.1478, 0.702, 0.7628], ["O", 0.5278, 0.9494, 0.3861], ["O", 0.9721, 0.1423, 0.3063], ["N", 0.2282, 0.5577, 0.1916], ["O", 0.9633, 0.8489, 0.4952], ["Ga", 0.0377, 0.1412, 0.7816], ["Ga", 0.2746, 0.9494, 0.321], ["Er", 0.6877, 0.0051, 0.6638], ["O", 0.3004, 0.7402, 0.8609], ["Ga", 0.4639, 0.7944, 0.2125], ["Er", 0.8682, 0.9127, 0.8986], ["Ga", 0.5078, 0.6065, 0.0321], ["Ga", 0.3341, 0.0442, 0.8796], ["N", 0.7198, 0.0653, 0.2553], ["O", 0.3313, 0.1701, 0.9717], ["N", 0.0006, 0.9298, 0.0959], ["Ga", 0.6162, 0.824, 0.4119], ["Ga", 0.4315, 0.9728, 0.5066], ["O", 0.1248, 0.9274, 0.3129], ["N", 0.1391, 0.1778, 0.1562], ["Ga", 0.8628, 0.5865, 0.6605], ["N", 0.2034, 0.2838, 0.3587], ["N", 0.3639, 0.5301, 0.4031], ["O", 0.4145, 0.3477, 0.5335], ["Ga", 0.204, 0.9912, 0.6271], ["O", 0.6467, 0.0872, 0.8353], ["Er", 0.8131, 0.2837, 0.5809], ["Ga", 0.1641, 0.4081, 0.8781], ["O", 0.8292, 0.075, 0.518], ["O", 0.7982, 0.5668, 0.1873], ["Ga", 0.6116, 0.9736, 0.9383], ["Ga", 0.875, 0.3566, 0.8171], ["O", 0.0415, 0.7979, 0.8911], ["O", 0.721, 0.6115, 0.7434], ["Ga", 0.6608, 0.3831, 0.9912], ["Ga", 0.6825, 0.5452, 0.4964], ["Ga", 0.0637, 0.2827, 0.2751], ["O", 0.8597, 0.9505, 0.7128], ["N", 0.9764, 0.7085, 0.3031], ["O", 0.4924, 0.4843, 0.729], ["O", 0.9446, 0.4028, 0.9464], ["O", 0.5223, 0.7198, 0.7789], ["N", 0.3696, 0.0598, 0.2579]]}, "structure_after_r2scan": {"lattice_angstrom": [[12.048, -0.005, -0.195], [-0.005, 11.598, -0.124], [-0.195, -0.124, 11.758]], "sites_fractional": [["O", 0.6889, 0.8756, 0.8218], ["Ga", 0.8592, 0.736, 0.416], ["O", 0.2804, 0.0608, 0.7426], ["Ga", 0.4944, 0.2249, 0.6075], ["Ga", 0.5375, 0.7436, 0.6251], ["Ga", 0.4199, 0.511, 0.575], ["Ga", 0.9626, 0.6562, 0.9152], ["O", 0.8064, 0.7997, 0.1366], ["N", 0.9624, 0.3984, 0.2197], ["O", 0.1157, 0.2572, 0.8697], ["Ga", 0.1855, 0.2312, 0.0126], ["Ga", 0.2691, 0.1859, 0.2471], ["Ga", 0.2719, 0.6421, 0.3207], ["Ga", 0.8399, 0.1266, 0.366], ["O", 0.902, 0.2146, 0.7476], ["O", 0.458, 0.9526, 0.9235], ["Ga", 0.6304, 0.228, 0.7947], ["O", 0.4986, 0.0678, 0.6012], ["Ga", 0.5026, 0.5521, 0.3178], ["O", 0.3722, 0.3023, 0.1866], ["O", 0.1899, 0.7026, 0.44], ["Ga", 0.0086, 0.0777, 0.1587], ["Ga", 0.7462, 0.664, 0.0685], ["Ga", 0.1433, 0.5832, 0.0613], ["Ga", 0.9383, 0.9762, 0.5891], ["Ga", 0.3288, 0.4498, 0.1403], ["Ga", 0.955, 0.5637, 0.209], ["Ga", 0.7398, 0.1401, 0.1164], ["O", 0.0232, 0.0315, 0.8867], ["O", 0.4156, 0.8182, 0.5573], ["O", 0.6301, 0.479, 0.3568], ["O", 0.0649, 0.0615, 0.6404], ["Ga", 0.3635, 0.8317, 0.966], ["O", 0.8196, 0.7146, 0.9301], ["O", 0.5544, 0.1367, 0.1286], ["N", 0.0032, 0.6486, 0.0751], ["O", 0.887, 0.4289, 0.6832], ["Ga", 0.312, 0.3762, 0.4092], ["O", 0.5457, 0.709, 0.3191], ["O", 0.6121, 0.7384, 0.9975], ["N", 0.3138, 0.6079, 0.6506], ["O", 0.5664, 0.9016, 0.1792], ["Ga", 0.2826, 0.7391, 0.566], ["Ga", 0.6713, 0.72, 0.8485], ["Ga", 0.4501, 0.2306, 0.0691], ["Ga", 0.0731, 0.7998, 0.3951], ["O", 0.7508, 0.8338, 0.3547], ["Ga", 0.9641, 0.7926, 0.1609], ["O", 0.5466, 0.6079, 0.5415], ["O", 0.6511, 0.5377, 0.0097], ["O", 0.5104, 0.3339, 0.9721], ["O", 0.1806, 0.8325, 0.6418], ["O", 0.6589, 0.1992, 0.637], ["O", 0.2762, 0.99, 0.4878], ["Ga", 0.5098, 0.0397, 0.2433], ["O", 0.3316, 0.796, 0.2955], ["Ga", 0.1011, 0.9247, 0.9744], ["Ga", 0.9004, 0.3237, 0.0794], ["Ga", 0.7276, 0.9129, 0.2061], ["O", 0.1331, 0.5597, 0.9024], ["O", 0.289, 0.3936, 0.7742], ["O", 0.4083, 0.7353, 0.0779], ["N", 0.7382, 0.306, 0.1075], ["O", 0.4696, 0.5251, 0.1613], ["O", 0.9726, 0.6379, 0.7551], ["Er", 0.7677, 0.4023, 0.2703], ["O", 0.2518, 0.9441, 0.9755], ["O", 0.2298, 0.3894, 0.022], ["O", 0.7297, 0.9968, 0.0276], ["N", 0.7091, 0.3604, 0.8397], ["O", 0.8107, 0.2825, 0.4023], ["O", 0.6804, 0.4156, 0.587], ["Ga", 0.4274, 0.387, 0.8375], ["O", 0.9013, 0.1623, 0.0738], ["N", 0.8174, 0.6163, 0.5081], ["O", 0.4807, 0.2521, 0.7618], ["Ga", 0.395, 0.6282, 0.7911], ["Ga", 0.651, 0.4691, 0.7318], ["O", 0.4167, 0.5408, 0.9211], ["O", 0.6393, 0.8424, 0.5687], ["Er", 0.1453, 0.7014, 0.7655], ["O", 0.5241, 0.9558, 0.3883], ["O", 0.9815, 0.1455, 0.3051], ["N", 0.2271, 0.5595, 0.1898], ["O", 0.963, 0.8456, 0.498], ["Ga", 0.034, 0.1424, 0.7822], ["Ga", 0.2653, 0.9449, 0.3238], ["Er", 0.6914, 0.0034, 0.664], ["O", 0.3008, 0.7417, 0.8554], ["Ga", 0.4611, 0.7941, 0.2153], ["Er", 0.8661, 0.9231, 0.9039], ["Ga", 0.5109, 0.6104, 0.0294], ["Ga", 0.3346, 0.0479, 0.8821], ["N", 0.7396, 0.0649, 0.258], ["O", 0.3302, 0.1751, 0.9771], ["N", 0.9978, 0.9296, 0.0901], ["Ga", 0.6146, 0.8286, 0.412], ["Ga", 0.4268, 0.9698, 0.5078], ["O", 0.1197, 0.918, 0.3119], ["N", 0.1345, 0.1824, 0.1493], ["Ga", 0.861, 0.5851, 0.6598], ["N", 0.2023, 0.2816, 0.3611], ["N", 0.3687, 0.5276, 0.3986], ["O", 0.4207, 0.3422, 0.5269], ["Ga", 0.2033, 0.9902, 0.6284], ["O", 0.6479, 0.0821, 0.8318], ["Er", 0.81, 0.2798, 0.5831], ["Ga", 0.1799, 0.4096, 0.8688], ["O", 0.8362, 0.0778, 0.5204], ["O", 0.7995, 0.5658, 0.1835], ["Ga", 0.611, 0.9646, 0.9293], ["Ga", 0.8711, 0.3557, 0.8212], ["O", 0.0466, 0.7983, 0.8884], ["O", 0.7229, 0.6098, 0.7417], ["Ga", 0.6611, 0.3828, 0.9939], ["Ga", 0.6814, 0.5415, 0.4956], ["Ga", 0.0651, 0.2867, 0.2757], ["O", 0.8599, 0.9519, 0.7173], ["N", 0.9716, 0.7072, 0.3035], ["O", 0.498, 0.4812, 0.7255], ["O", 0.9345, 0.4067, 0.9536], ["O", 0.5231, 0.721, 0.7755], ["N", 0.3549, 0.0541, 0.2577]]}, "run_times": ["r²SCAN and HSE06 on the channel's crystal in our DFT code (4 atoms): 11 s on 16 vCPUs (Intel Xeon).", "melt, quench and vibrations of the glass with PET-MAD, 6 runs (123 atoms): 2,639 to 4,099 s each on 4 vCPUs (AMD EPYC).", "r²SCAN relaxation of the glass in our DFT code, 6 runs (123 atoms): 236 to 923 s each on 16 vCPUs (Intel Xeon).", "levels of the glass in our DFT code, once with HSE06 and twice with dielectric-dependent PBE0, 6 runs (123 atoms): 401 to 797 s each on 16 vCPUs (AMD EPYC, Intel Xeon).", "melt and quench of the insulator on the channel with PET-MAD, 10 runs (311 atoms): 807 to 2,038 s each on 16 vCPUs (AMD EPYC, Intel Xeon).", "r²SCAN relaxation of the stack in our DFT code, 10 runs (401 atoms): 485 to 1,051 s each on 16 vCPUs (AMD EPYC, Intel Xeon)."]}